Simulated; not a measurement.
{"material": "amorphous SiO₂/largely crystalline HfO₂ with an oxide layer of 75% Zr and 25% Al", "family": "dipole layers between amorphous silica and largely crystalline hafnia", "design": {"dopant": "Zr", "codopant": "Al", "share": 25}, "added_cations_1e14_per_cm2": {"Al": 1.81, "Zr": 5.44}, "method": "Learned potentials made this structure. NEP89 quenched the two films, and PET-MAD relaxed them, and then, with every mass set to 25 u, melted the middle of the stack at 5000 K, held it at 3200 K for 4.5 ps, cooled it to 1400 K in 9 ps and then to 100 K, and relaxed it. r²SCAN at 500 eV (PAW, Γ point, dipole correction) then relaxed it for up to 12 steps, towards 0.12 eV/Å. Atoms tagged 0 stayed where the potentials put them, and those tagged 2 moved as one body. The undoped stacks' and crystalline oxides' values were calculated beforehand in the DFT code, with the same PAW files. A threshold shift is the vacuum step of a blank, which is the same stack with a layer of HfO₂, less this stack's.", "check_against_measurements": "This method missed its check: for six elements, differences between mean shifts were 0.32 V off, where 0.25 was allowed and predicting no change gives 0.44. That supports a large change's direction, and not its size. The other quantities are unchecked. Measured with Al alone, in other stacks: +40 mV for each 10¹⁴/cm² (Suarez-Segovia et al., IEEE Electron Device Letters), and +0.12 V for 0.56 nm of its oxide (Zheng et al., IEEE Transactions on Electron Devices, 2022). No measured shift was compared for Zr.", "limits": "There is no silicon channel, gate metal or fixed charge, and the layer was put at the interface by hand. The potentials have no explicit long-range electrostatics. PET-MAD's energies favour large dipoles more than r²SCAN's do, so it probably exaggerates differences between layers. The slab's free faces can set its gap. The melt's height is fixed by an assumed volume for each oxide, which the added thickness mostly repeats.", "note": "This is one small glass. Its step scatters from glass to glass by 0.6 to 1.2 V, depending on the layer, so only the mean of many is a prediction. A state's shares are as the DFT code divides it among the atoms, and another division would give other shares.", "zero_of_the_shifts": "The blank only adds HfO₂ to HfO₂, which should shift nothing, yet its vacuum step lies 0.26 ± 0.05 V from that of the stack with no layer, for an unknown cause. So the zero of these shifts is unsure by about that much, and those from the blank were mostly more negative than the measured ones. This layer's mean shift is negative from the blank and positive from the stack with no layer, so the calculation doesn't show which way it moves a threshold.", "threshold_shift_of_all_cells_V": {"mean": -0.049, "standard_error": 0.066, "cells": 128, "mean_from_the_stack_with_no_layer": 0.216}, "r2SCAN": {"vacuum_step_hafnia_less_silica_eV": -0.793, "slab_gap_eV": 4.505, "highest_filled_state_shares": {"O": 0.96, "Si": 0.0, "Hf": 0.04, "Al": 0.0, "Zr": 0.0}, "lowest_empty_state_shares": {"O": 0.31, "Si": 0.01, "Hf": 0.07, "Al": 0.0, "Zr": 0.61}, "threshold_shift_V": -0.63, "largest_force_left_eV_per_angstrom": 0.098, "dopants": {"Al": {"effective_coordination_number": 4.36, "oxygen_bond_angstrom": 1.817, "share_of_its_oxygens_on_Si": 0.38, "share_of_its_oxygens_on_Hf": 0.5}, "Zr": {"effective_coordination_number": 4.55, "oxygen_bond_angstrom": 2.041, "share_of_its_oxygens_on_Si": 0.39, "share_of_its_oxygens_on_Hf": 0.43}}, "Si_O_Si_bridges": 42, "oxygens_on_one_Si": 12, "O_O_bonds": 0}, "structure_from_the_learned_potentials": {"cell_angstrom": [10.5, 10.5, 29.0], "elements": "O O Si O O O O O O Si Si O Si Si Si O O O Si O O O Si O O O Si Si O O Si O O O Si O Si O O Si O O O O O Si O Si O Si Si O O Si Si Si O O O O O Si O O O O Si Si O O O O Hf Hf O Hf O O Hf O Hf O O Hf Hf O Hf O Hf O O O O O O Hf O O O O O Hf O Hf O O Hf Hf O O Hf O O O O O O O O O Hf O O O O Hf O O Hf Hf Hf O O Hf O Hf Hf O O O O O Hf O O Al O O Zr O O Zr O O O Zr O Al Zr Zr O O O O O O Zr", "tags": "10000100011111010100010000011110100100011101110110011100100100010010101011121212111122212122221111112211112121212221212212112212111122222222112211111111111111111111111", "positions_angstrom": [[5.462, 4.145, 10.162], [2.27, 1.735, 8.376], [4.449, 5.534, 6.178], [8.019, 7.15, 5.186], [8.524, 3.012, 6.41], [0.243, 4.543, 10.536], [5.318, 6.712, 5.438], [0.569, 9.319, 8.626], [6.514, 10.289, 7.676], [2.789, 0.763, 9.609], [0.442, 9.091, 13.145], [5.875, 8.563, 9.744], [3.417, 5.596, 14.551], [0.67, 1.357, 11.889], [6.81, 8.898, 8.494], [3.259, 9.087, 16.297], [5.598, 1.404, 5.813], [8.329, 9.051, 9.175], [6.651, 0.181, 6.078], [6.735, 7.722, 7.384], [9.37, 0.597, 7.83], [2.969, 4.045, 14.636], [8.494, 4.187, 7.523], [1.124, 5.967, 8.302], [9.398, 8.479, 6.877], [2.342, 7.92, 7.155], [1.857, 1.486, 6.788], [9.604, 3.434, 10.191], [4.083, 1.232, 10.431], [1.396, 6.136, 18.284], [10.288, 8.405, 16.023], [7.057, 4.287, 8.223], [5.067, 5.464, 14.546], [2.818, 5.676, 6.084], [5.484, 4.293, 8.568], [10.459, 4.332, 15.271], [4.62, 2.615, 6.311], [8.17, 0.663, 5.641], [8.886, 5.684, 7.107], [5.426, 8.45, 11.317], [6.383, 1.745, 11.215], [6.581, 7.566, 12.036], [1.88, 10.378, 6.556], [4.045, 7.65, 11.428], [1.689, 0.695, 10.796], [0.632, 5.968, 9.851], [4.791, 5.529, 7.774], [2.584, 7.299, 11.991], [5.296, 9.926, 11.938], [1.972, 9.331, 7.79], [1.638, 6.504, 6.835], [8.064, 3.622, 10.642], [4.559, 1.638, 13.18], [6.551, 3.354, 11.137], [9.27, 1.555, 6.506], [6.573, 7.714, 5.764], [9.814, 6.888, 9.848], [0.367, 1.914, 6.229], [4.869, 4.063, 5.579], [8.198, 0.851, 18.13], [4.868, 2.918, 7.912], [9.285, 6.987, 6.224], [3.149, 9.836, 8.782], [6.142, 3.922, 12.577], [9.59, 3.572, 8.551], [6.321, 9.27, 5.291], [5.029, 1.016, 11.747], [9.541, 9.507, 8.133], [0.081, 0.105, 12.749], [3.066, 2.214, 5.991], [1.802, 6.537, 10.818], [0.346, 6.641, 5.833], [4.792, 4.697, 19.712], [8.353, 4.354, 19.631], [5.998, 1.461, 15.796], [3.102, 0.793, 22.277], [6.624, 5.811, 20.157], [8.352, 9.884, 21.798], [4.956, 9.966, 19.656], [6.6, 7.479, 23.811], [10.086, 1.867, 18.067], [1.36, 3.228, 17.864], [6.123, 9.043, 15.102], [6.701, 2.246, 17.604], [10.101, 6.04, 22.288], [3.098, 4.666, 23.762], [8.355, 3.376, 23.384], [1.332, 0.649, 18.211], [4.853, 8.627, 23.382], [8.397, 5.789, 18.22], [1.353, 7.156, 21.996], [4.85, 1.911, 21.991], [4.852, 7.158, 21.993], [3.1, 9.916, 23.745], [9.98, 6.835, 16.432], [8.283, 9.905, 19.684], [10.107, 5.74, 20.146], [3.358, 3.334, 19.359], [8.139, 6.711, 14.624], [6.504, 8.603, 20.119], [10.1, 7.478, 23.811], [3.102, 6.039, 22.288], [10.041, 0.577, 20.045], [1.426, 4.537, 19.543], [7.491, 4.226, 14.858], [6.489, 3.39, 19.307], [6.601, 6.043, 22.285], [2.924, 1.841, 18.073], [10.106, 2.226, 23.805], [3.011, 8.641, 19.23], [8.352, 8.63, 23.383], [3.128, 0.577, 20.109], [8.357, 4.635, 21.805], [1.356, 1.91, 21.986], [1.347, 9.882, 21.798], [6.595, 0.594, 20.174], [6.604, 9.922, 23.754], [1.816, 8.649, 12.407], [4.857, 9.883, 21.799], [10.106, 4.668, 23.762], [1.344, 9.808, 19.71], [3.102, 2.223, 23.811], [8.852, 9.092, 15.887], [10.296, 8.542, 19.937], [4.847, 4.632, 21.806], [4.851, 3.375, 23.386], [6.589, 6.775, 16.58], [6.602, 4.669, 23.756], [2.738, 7.639, 17.529], [6.64, 7.262, 18.639], [10.045, 7.094, 18.585], [4.776, 6.144, 18.235], [8.35, 7.159, 21.994], [10.104, 0.791, 22.278], [6.602, 2.229, 23.807], [1.352, 8.626, 23.382], [6.602, 0.793, 22.279], [3.104, 7.476, 23.814], [10.101, 9.92, 23.753], [8.353, 1.91, 21.991], [10.059, 3.287, 19.626], [0.783, 8.58, 17.401], [1.354, 3.375, 23.384], [1.352, 4.631, 21.803], [1.18, 2.337, 13.072], [7.47, 8.049, 15.546], [8.437, 5.699, 12.097], [0.674, 8.758, 14.72], [1.155, 2.799, 15.038], [8.472, 3.343, 17.489], [5.382, 3.853, 16.738], [8.816, 5.091, 16.018], [3.248, 1.86, 15.994], [3.075, 5.676, 20.249], [2.752, 6.396, 13.347], [4.974, 10.05, 16.25], [4.888, 0.965, 18.094], [5.19, 5.638, 16.496], [4.774, 2.782, 14.855], [8.574, 7.401, 11.296], [5.468, 8.933, 17.896], [8.344, 8.347, 18.366], [9.7, 8.247, 12.582], [3.399, 6.242, 16.066], [0.018, 1.651, 16.114], [10.069, 2.063, 10.911], [6.978, 5.551, 13.443]]}, "structure_after_r2SCAN": {"cell_angstrom": [10.5, 10.5, 29.0], "elements": "O O Si O O O O O O Si Si O Si Si Si O O O Si O O O Si O O O Si Si O O Si O O O Si O Si O O Si O O O O O Si O Si O Si Si O O Si Si Si O O O O O Si O O O O Si Si O O O O Hf Hf O Hf O O Hf O Hf O O Hf Hf O Hf O Hf O O O O O O Hf O O O O O Hf O Hf O O Hf Hf O O Hf O O O O O O O O O Hf O O O O Hf O O Hf Hf Hf O O Hf O Hf Hf O O O O O Hf O O Al O O Zr O O Zr O O O Zr O Al Zr Zr O O O O O O Zr", "tags": "10000100011111010100010000011110100100011101110110011100100100010010101011121212111122212122221111112211112121212221212212112212111122222222112211111111111111111111111", "positions_angstrom": [[5.467, 4.197, 10.174], [2.27, 1.735, 8.376], [4.449, 5.534, 6.178], [8.019, 7.15, 5.186], [8.524, 3.012, 6.41], [0.187, 4.686, 10.532], [5.318, 6.712, 5.438], [0.569, 9.319, 8.626], [6.514, 10.289, 7.676], [2.838, 0.791, 9.581], [0.619, 9.348, 12.9], [5.852, 8.642, 9.716], [3.525, 6.02, 14.345], [0.767, 1.59, 11.824], [6.81, 8.898, 8.494], [3.469, 9.537, 15.932], [5.598, 1.404, 5.813], [8.321, 9.07, 9.179], [6.651, 0.181, 6.078], [6.735, 7.722, 7.384], [9.37, 0.597, 7.83], [3.199, 4.446, 14.342], [8.494, 4.187, 7.523], [1.124, 5.967, 8.302], [9.398, 8.479, 6.877], [2.342, 7.92, 7.155], [1.857, 1.486, 6.788], [9.588, 3.546, 10.193], [4.17, 1.276, 10.325], [1.559, 6.712, 17.977], [10.508, 8.848, 15.702], [7.057, 4.287, 8.223], [5.18, 6.048, 14.244], [2.818, 5.676, 6.084], [5.484, 4.293, 8.568], [10.694, 4.802, 14.97], [4.62, 2.615, 6.311], [8.17, 0.663, 5.641], [8.886, 5.684, 7.107], [5.446, 8.563, 11.292], [6.411, 1.835, 11.25], [6.666, 7.786, 11.999], [1.88, 10.378, 6.556], [4.127, 7.668, 11.324], [1.757, 0.859, 10.764], [0.619, 6.075, 9.825], [4.791, 5.529, 7.774], [2.612, 7.515, 11.816], [5.241, 10.018, 11.917], [1.972, 9.331, 7.79], [1.638, 6.504, 6.835], [8.056, 3.712, 10.682], [4.53, 1.777, 13.094], [6.552, 3.442, 11.18], [9.27, 1.555, 6.506], [6.573, 7.714, 5.764], [9.842, 7.038, 9.735], [0.367, 1.914, 6.229], [4.869, 4.063, 5.579], [8.383, 1.432, 17.81], [4.868, 2.918, 7.912], [9.285, 6.987, 6.224], [3.149, 9.836, 8.782], [6.137, 4.033, 12.638], [9.59, 3.572, 8.551], [6.321, 9.27, 5.291], [5.028, 1.108, 11.703], [9.541, 9.507, 8.133], [0.189, 0.372, 12.714], [3.066, 2.214, 5.991], [1.816, 6.666, 10.726], [0.346, 6.641, 5.833], [4.976, 5.302, 19.396], [8.533, 4.961, 19.316], [6.202, 1.985, 15.494], [3.286, 1.436, 21.936], [6.803, 6.433, 19.821], [8.536, 10.528, 21.457], [5.153, 10.58, 19.324], [6.784, 8.123, 23.47], [10.276, 2.442, 17.808], [1.552, 3.789, 17.53], [6.34, 9.596, 14.781], [6.874, 2.826, 17.294], [10.285, 6.684, 21.947], [3.282, 5.31, 23.42], [8.539, 4.019, 23.043], [1.529, 1.223, 17.89], [5.037, 9.271, 23.041], [8.562, 6.376, 17.893], [1.537, 7.8, 21.654], [5.034, 2.555, 21.65], [5.036, 7.802, 21.652], [3.284, 10.56, 23.404], [10.171, 7.307, 16.146], [8.472, 10.496, 19.34], [10.268, 6.369, 19.829], [3.529, 3.957, 19.045], [8.289, 7.107, 14.306], [6.707, 9.221, 19.77], [10.284, 8.122, 23.47], [3.286, 6.683, 21.947], [10.228, 1.21, 19.708], [1.626, 5.132, 19.218], [7.661, 4.631, 14.713], [6.667, 4.002, 18.978], [6.785, 6.686, 21.944], [3.128, 2.418, 17.79], [10.29, 2.87, 23.463], [3.183, 9.246, 18.9], [8.536, 9.274, 23.042], [3.319, 1.198, 19.762], [8.541, 5.278, 21.464], [1.54, 2.554, 21.645], [1.531, 10.526, 21.456], [6.781, 1.218, 19.835], [6.788, 10.566, 23.413], [1.94, 8.954, 12.042], [5.041, 10.527, 21.458], [10.29, 5.312, 23.421], [1.534, 10.398, 19.382], [3.286, 2.866, 23.47], [9.088, 9.524, 15.434], [10.449, 9.177, 19.59], [5.031, 5.276, 21.464], [5.035, 4.019, 23.045], [6.725, 7.342, 16.239], [6.786, 5.313, 23.415], [2.939, 8.17, 17.234], [6.821, 7.865, 18.288], [10.207, 7.685, 18.275], [4.96, 6.735, 17.916], [8.534, 7.803, 21.653], [10.288, 1.435, 21.937], [6.786, 2.872, 23.466], [1.536, 9.27, 23.041], [6.786, 1.437, 21.938], [3.288, 8.12, 23.473], [10.285, 10.564, 23.412], [8.537, 2.554, 21.65], [10.267, 3.922, 19.32], [0.968, 9.113, 17.067], [1.538, 4.019, 23.043], [1.536, 5.275, 21.462], [1.34, 2.643, 12.893], [7.655, 8.527, 15.162], [8.444, 5.909, 11.842], [0.979, 8.996, 14.433], [1.37, 3.214, 14.83], [8.684, 3.918, 17.229], [5.527, 4.381, 16.422], [9.079, 5.545, 15.755], [3.409, 2.331, 15.738], [3.266, 6.31, 19.908], [2.666, 6.766, 13.244], [5.14, 10.577, 15.894], [5.093, 1.555, 17.779], [5.352, 6.17, 16.203], [4.987, 3.223, 14.497], [8.646, 7.664, 11.168], [5.624, 9.515, 17.57], [8.522, 8.946, 17.996], [9.882, 8.475, 12.369], [3.522, 6.648, 15.85], [0.146, 2.145, 15.851], [10.098, 2.189, 10.874], [7.092, 5.859, 13.279]]}, "run_times": ["melt and quench of 2 cells with the learned potential PET-MAD, 64 runs (167 atoms): 2,811 to 7,148 s each on 4 vCPUs (AMD EPYC, Intel Xeon).", "r²SCAN relaxation, 128 runs (167 atoms): 130 to 963 s each on 16 vCPUs (AMD EPYC, Intel Xeon).", "HSE06 single point, 4 runs (167 atoms): 444 to 1,041 s each on 16 vCPUs (AMD EPYC, Intel Xeon)."]}